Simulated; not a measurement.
{"conductor": "NiAl (CsCl type)", "boundary": "Σ3 (111)[1-10] symmetric tilt boundary", "disorientation_deg": 60.0, "guest": "N as an interstitial", "series": ["The resistance that guests add to the Σ3 (111)[1-10] symmetric tilt boundary of NiAl (CsCl type)", "The resistance that N adds to conductors' grain boundaries"], "method": "Landauer transmission at zero bias between two semi-infinite perfect crystals, from plane-wave PAW DFT in our DFT code, in r²SCAN, PBEsol and LAK (the meta-GGA of Lebeda, Aschebrock and Kümmel), all on one structure. The junction's potential comes from a slab of 62 atoms, with about 15 Å or more of each crystal, k-points that span 38 Å or more, a Gaussian smearing of 0.1 eV and no search for lower electronic states. Each crystal's potential comes from a bulk run of its own. The plane waves fade out smoothly around 510 eV in r²SCAN, 480 eV in PBEsol and 570 eV in LAK. The conductance per area, G, is averaged over the electrons' energies at 300 K, with the atoms at rest, and is summed over 1,098 inequivalent k-points in r²SCAN, which the program refined. With G₁ and G₂ the perfect crystals' ballistic conductances, the specific resistance is 1/G − (1/G₁ + 1/G₂)/2, a formula that takes the arriving electrons' directions to be randomised. 1 fΩ m² is 10⁻¹⁵ Ω m². Those sizes and methods are of the cell with 7.04 guests per nm². The clean boundary has the same cutoffs, in its own repeat.", "structure_found_by": "The clean boundary is flat, ordered and at 0 K. 665 trials on interatomic potentials, ranked by the learned potential PET-MAD, proposed its forms, at the crystal's own composition. r²SCAN relaxed the best in a periodic bicrystal, whose boundaries are about 14 Å apart, and this is the lowest that ended soundly, or the simplest that ties with it. It was then set between two perfect crystals at r²SCAN's lattice, which were held at the offset of that bicrystal's grains, and r²SCAN relaxed the 21 Å between them again, in a slab with about 7 Å or more of each. At 1.76 guests per nm², a learned potential proposed the guest's sites, r²SCAN relaxed 5 of them, and the lowest sound one was taken. Each denser cell starts from that site in a smaller repeat, with no new search, so it needn't be the lowest form at its coverage, and whether it would form wasn't calculated. Every cell was relaxed as a bicrystal with guests at one of its two boundaries, whose grains could part and slide, and then between perfect crystals as the clean one was. The guests are an ordered array, and not a random one. The dilute guest had no moment over 0.1 μB, so no cell has spin.", "tests": "On 15 ordered grain boundaries in 11 conductors, 25 Å of each crystal in the slab changed the resistance by at most 0.5%. Relaxing a region about 10 Å thicker around each of those boundaries changed its resistance by at most 2%. As a second code, SIESTA with TBtrans repeated 200 of our smaller ordered boundaries in PBEsol, on the same structures and by the same formula. Of those, 95 had a guest, and 183 were drawn at random. It gave no result on 2 more. Our DFT code's whole resistance differed from SIESTA's by a median 1.3%, and by at most 20%. In seven null tests, in which the guest was the host's own atom in a shaken supercell, the resistance came within 1.5% of the clean boundary's, and our margin for a real change is twice that. Without the refined run, what the guests add in the main method moved by a median 0.2% of the clean boundary's resistance, and by at most 3%, in 51 cells of 19 cases. A null test at copper's coherent twin was then 3.6% off, so without that run the margin is 7% at a boundary that reflects under a tenth.", "lab_check": "We found no usable measurement of what a known amount of an impurity adds to a boundary's resistance. On elemental metals' clean boundaries this method missed its lab check, as in earlier studies, since real polycrystals resisted up to several times as much.", "the_dilute_site": {"about": "In r²SCAN, PBEsol and RPBE, on r²SCAN's structures, scaled to each method's lattice, at a fixed length and at 0 K. A negative energy favours the boundary over the guest's lowest such site in the bulk. In 20 tests, twice the area moved such an energy by about 0.04 eV on average (3 to 6% of the mean size), and by 0.2 eV at most. The lab check above isn't of these energies.", "sort": "an added atom", "distance_from_the_boundary's_plane_A": 0.0, "segregation_energy_eV": {"r²SCAN": -1.22, "PBEsol": -1.16, "RPBE": -1.08}}, "by_coverage": [{"guests_per_nm2": 1.76, "guests'_spacing_along_their_rows_and_between_those_A": [8.1, 7.0], "doubts": ["Some of these results are doubtful; see the notes after them."], "results": {"r²SCAN": {"specific_resistance_fOhm_m2": 0.851, "conductance_per_fOhm_m2": 0.563, "perfect_crystal's_ballistic_conductance_per_fOhm_m2": 1.08, "percent_of_channels_reflected": 47.9, "program's_estimate_of_the_k_sum's_error_in_the_conductance_percent": 0.8}, "PBEsol": {"specific_resistance_fOhm_m2": 0.814, "conductance_per_fOhm_m2": 0.576, "perfect_crystal's_ballistic_conductance_per_fOhm_m2": 1.08, "percent_of_channels_reflected": 46.9, "program's_estimate_of_the_k_sum's_error_in_the_conductance_percent": 0.8}, "LAK": {"specific_resistance_fOhm_m2": 0.891, "conductance_per_fOhm_m2": 0.55, "perfect_crystal's_ballistic_conductance_per_fOhm_m2": 1.08, "percent_of_channels_reflected": 49.0, "program's_estimate_of_the_k_sum's_error_in_the_conductance_percent": 0.8}}, "clean_boundary's_specific_resistance_fOhm_m2": {"r²SCAN": 0.7, "PBEsol": 0.679, "LAK": 0.718}, "added_resistance_fOhm_m2": {"r²SCAN": 0.151, "PBEsol": 0.134, "LAK": 0.173}, "added_as_percent_of_the_clean": {"r²SCAN": 22, "PBEsol": 20, "LAK": 24}, "agreement": "All 3 methods with a value have it raise the resistance, by 20% to 24%.", "in_r²SCAN": {"guest's_neighbours_within_1.25_times_its_shortest_bonds_A": {"Ni": [1.9, 1.9], "Al": [1.99, 1.99, 2.07, 2.07]}, "widening_over_the_clean_boundary_A": 0.05, "grains'_slide_from_the_start_A": 0.0, "largest_change_in_a_distance_under_3.5_A_from_the_start_A": 0.01, "guest's_Bader_charge_e": -2.2}, "notes_on_the_results": {"doubts": ["In r²SCAN and PBEsol and LAK this cell or the clean one lacks the second, refined self-consistent run, so their difference is less sure."]}}, {"guests_per_nm2": 3.52, "guests'_spacing_along_their_rows_and_between_those_A": [4.0, 7.0], "doubts": ["Some of these results are doubtful; see the notes after them."], "results": {"r²SCAN": {"specific_resistance_fOhm_m2": 0.839, "conductance_per_fOhm_m2": 0.5665, "perfect_crystal's_ballistic_conductance_per_fOhm_m2": 1.08, "percent_of_channels_reflected": 47.5, "program's_estimate_of_the_k_sum's_error_in_the_conductance_percent": 0.8}, "PBEsol": {"specific_resistance_fOhm_m2": 0.8, "conductance_per_fOhm_m2": 0.5802, "perfect_crystal's_ballistic_conductance_per_fOhm_m2": 1.08, "percent_of_channels_reflected": 46.4, "program's_estimate_of_the_k_sum's_error_in_the_conductance_percent": 0.8}, "LAK": {"specific_resistance_fOhm_m2": 0.886, "conductance_per_fOhm_m2": 0.5514, "perfect_crystal's_ballistic_conductance_per_fOhm_m2": 1.08, "percent_of_channels_reflected": 48.8, "program's_estimate_of_the_k_sum's_error_in_the_conductance_percent": 0.7}}, "clean_boundary's_specific_resistance_fOhm_m2": {"r²SCAN": 0.7, "PBEsol": 0.679, "LAK": 0.718}, "added_resistance_fOhm_m2": {"r²SCAN": 0.139, "PBEsol": 0.121, "LAK": 0.168}, "added_as_percent_of_the_clean": {"r²SCAN": 20, "PBEsol": 18, "LAK": 23}, "agreement": "All 3 methods with a value have it raise the resistance, by 18% to 23%.", "in_r²SCAN": {"guest's_neighbours_within_1.25_times_its_shortest_bonds_A": {"Ni": [1.9, 1.9], "Al": [2.01, 2.01, 2.03, 2.03]}, "widening_over_the_clean_boundary_A": 0.06, "grains'_slide_from_the_start_A": 0.01, "largest_change_in_a_distance_under_3.5_A_from_the_start_A": 0.08, "guest's_Bader_charge_e": -2.21}, "notes_on_the_results": {"doubts": ["In r²SCAN and PBEsol and LAK this cell or the clean one lacks the second, refined self-consistent run, so their difference is less sure."]}}, {"guests_per_nm2": 7.04, "guests'_spacing_along_their_rows_and_between_those_A": [4.0, 3.5], "doubts": ["Some of these results are doubtful; see the notes after them."], "results": {"r²SCAN": {"specific_resistance_fOhm_m2": 1.02, "conductance_per_fOhm_m2": 0.5143, "perfect_crystal's_ballistic_conductance_per_fOhm_m2": 1.08, "percent_of_channels_reflected": 52.3, "program's_estimate_of_the_k_sum's_error_in_the_conductance_percent": 0.6}, "PBEsol": {"specific_resistance_fOhm_m2": 0.984, "conductance_per_fOhm_m2": 0.5239, "perfect_crystal's_ballistic_conductance_per_fOhm_m2": 1.08, "percent_of_channels_reflected": 51.6, "program's_estimate_of_the_k_sum's_error_in_the_conductance_percent": 0.5}, "LAK": {"specific_resistance_fOhm_m2": 1.04, "conductance_per_fOhm_m2": 0.5083, "perfect_crystal's_ballistic_conductance_per_fOhm_m2": 1.08, "percent_of_channels_reflected": 52.8, "program's_estimate_of_the_k_sum's_error_in_the_conductance_percent": 0.5}}, "clean_boundary's_specific_resistance_fOhm_m2": {"r²SCAN": 0.7, "PBEsol": 0.679, "LAK": 0.718}, "added_resistance_fOhm_m2": {"r²SCAN": 0.318, "PBEsol": 0.305, "LAK": 0.322}, "added_as_percent_of_the_clean": {"r²SCAN": 45, "PBEsol": 45, "LAK": 45}, "agreement": "All 3 methods with a value have it raise the resistance, by 45%.", "in_r²SCAN": {"guest's_neighbours_within_1.25_times_its_shortest_bonds_A": {"Ni": [1.9, 1.9], "Al": [2.03, 2.03, 2.03, 2.03]}, "widening_over_the_clean_boundary_A": 0.1, "grains'_slide_from_the_start_A": 0.0, "largest_change_in_a_distance_under_3.5_A_from_the_start_A": 0.16, "guest's_Bader_charge_e": -2.16}, "notes_on_the_results": {"doubts": ["In r²SCAN and PBEsol and LAK this cell or the clean one lacks the second, refined self-consistent run, so their difference is less sure."]}}], "the_boundary": {"about": "In r²SCAN, for the clean boundary in the periodic bicrystal. A bond joins unlike atoms within 3.1 Å. An atom is disturbed if its neighbours lie, as a root mean square, over a tenth of the shortest bond from their places in either grain.", "lattice_constants_A": [2.864, 2.864, 2.864], "energy_J_m2": 0.834, "excess_volume_A3_per_A2": 0.34, "repeat's_area_A2": 14.2, "the_boundary's_plane_is": "a mirror", "disturbed_atoms_per_nm2": 35.2, "net_bonds_missing_per_nm2": 14.1, "shortest_distances_A": {"bicrystal": {"Al–Al": 2.83, "Al–Ni": 2.34, "Ni–Ni": 2.36}, "bulk": {"Al–Al": 2.86, "Al–Ni": 2.48, "Ni–Ni": 2.86}}}, "structure_at_7.04_guests_per_nm2": {"guest's_place_among_the_atoms_between_counted_from_0": 13, "repeat_in_the_plane_A": [[4.05, 0.0, 0.0], [2.025, 3.5074, 0.0]], "lower_crystal": {"fills_the_heights_below_A": 3.063, "vectors_A": [[-2.025, 3.5074, 0.0], [-4.05, 0.0, 0.0], [-2.025, 1.1691, 1.6534]], "atoms_A": [["Ni", 3.041, 1.771, 4.303], ["Al", 3.041, 1.771, 6.783]]}, "atoms_between_A": [["Al", 5.066, 2.939, 3.47], ["Ni", 3.041, 1.765, 4.303], ["Al", 1.016, 0.603, 5.127], ["Ni", 5.066, 2.946, 5.944], ["Al", 3.041, 1.779, 6.789], ["Ni", 1.016, 0.619, 7.589], ["Al", 5.066, 2.942, 8.439], ["Ni", 3.041, 1.76, 9.287], ["Al", 1.016, 0.597, 10.032], ["Ni", 5.066, 2.919, 10.968], ["Al", 3.041, 1.782, 11.834], ["Ni", 1.016, 0.668, 12.36], ["Al", 5.066, 2.801, 13.616], ["N", 3.041, 2.749, 13.616], ["Ni", 1.016, 0.668, 14.872], ["Al", 3.041, 1.782, 15.398], ["Ni", 5.066, 2.919, 16.264], ["Al", 1.016, 0.597, 17.2], ["Ni", 3.041, 1.76, 17.945], ["Al", 5.066, 2.942, 18.793], ["Ni", 1.016, 0.62, 19.643], ["Al", 3.041, 1.78, 20.443], ["Ni", 5.066, 2.947, 21.288], ["Al", 1.016, 0.604, 22.105], ["Ni", 3.041, 1.765, 22.929], ["Al", 5.066, 2.939, 23.763]], "upper_crystal": {"fills_the_heights_above_A": 24.169, "vectors_A": [[2.025, -3.5074, 0.0], [4.05, 0.0, 0.0], [2.025, -1.1691, 1.6534]], "atoms_A": [["Ni", 3.04, 1.772, 17.969], ["Al", 3.04, 1.772, 20.449]]}}, "run_times": ["r²SCAN relaxation between two leads, in our DFT code, 2 runs (41 to 42 atoms): 14 to 88 s each on 16 vCPUs (AMD EPYC, AMD EPYC 9755).", "r²SCAN relaxation of a bicrystal and its third vector, in our DFT code, 2 runs (128 to 129 atoms): 30 to 96 s each on 32 vCPUs (Intel Xeon).", "r²SCAN relaxation between two leads, in our DFT code, 2 runs (83 to 165 atoms): 211 to 715 s each on 32 vCPUs (Intel Xeon).", "r²SCAN transmission in our DFT code, 2 runs (123 to 245 atoms): 85 to 212 s each on one H100.", "PBEsol transmission in our DFT code, 2 runs (123 to 245 atoms): 84 to 196 s each on one H100.", "LAK transmission in our DFT code, 2 runs (123 to 245 atoms): 98 to 619 s each on one H100.", "r²SCAN transmission in our DFT code, 2 runs (61 to 62 atoms): 148 to 957 s each on 16 vCPUs (Intel Xeon 6975P-C).", "PBEsol transmission in our DFT code, 2 runs (61 to 62 atoms): 91 to 1,295 s each on 16 vCPUs (AMD EPYC 9755, AMD EPYC 9R45).", "LAK transmission in our DFT code, 2 runs (61 to 62 atoms): 148 to 1,151 s each on 16 vCPUs (AMD EPYC, Intel Xeon 6975P-C).", "r²SCAN relaxation of a bicrystal and its third vector, in our DFT code, 4 runs (32 to 65 atoms): 7 to 127 s each on 16 vCPUs (AMD EPYC, Intel Xeon, Intel Xeon 6975P-C)."]}